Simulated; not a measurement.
{"formula": "UVCl6", "space_group": "C2/m", "property": "Bader charges", "method": {"name": "r²SCAN+U+rVV10 (U = 1 eV on V), with Bader's analysis of the density", "program": "our DFT code", "known_error": "In our tests on over 100 crystals, our DFT code's and VASP's mean charges of an element differed by 0.01 e in the median, and by about 0.3 e at most, in perchlorates, where our DFT code's match a calculation with all the electrons."}, "notes": ["A Bader charge is not an oxidation state: in a salt it's usually smaller, and in an alloy it also counts how the atoms share the space.", "Our own script averages the atoms' charges, and gives any maximum of the density on a bond between two like atoms of a non-metal or metalloid to those atoms.", "The values leave out spin–orbit coupling.", "The remaining notes are on the crystal's structure and ground state.", "A partly filled 5f shell has several states in r²SCAN, and a calculation can end in one that is up to 0.1 eV per atom above the lowest, with another gap and another ranking of the magnetic orders. In our tests against measurement, r²SCAN bound uranium's fluorides and chlorides too strongly, by 0.06 to 0.24 eV per atom, and most at its highest valences.", "The ground state's moments on uranium are the spins alone, without the orbital moments that spin–orbit coupling brings. The real moments on uranium, and their order, may be quite different, or they may vanish.", "r²SCAN puts the filled 5f levels of uranium too high and the empty ones too low, so the real gap may be much wider than r²SCAN's, as it was by 1.5 to 2 eV in our tests of three dioxides.", "r²SCAN+U+rVV10 can choose the wrong magnetic order, or give one to a crystal that really has none."], "caution": "The crystal's structure or ground state is in some doubt; see the notes after the results.", "structure": {"cell": {"a": 6.334, "b": 10.928, "c": 6.311, "beta": 107.88}, "sites": [["U", "2a", 0, 0, 0], ["V", "2d", 0, 0.5, 0.5], ["Cl", "4i", 0.2559, 0, 0.74], ["Cl", "8j", 0.2341, 0.3396, 0.7381]], "relaxed_in": "r²SCAN+U+rVV10 (U = 1 eV on V)", "starting_structure": "a calculated one from the Alexandria database"}, "values": {"mean_charges_e": {"U": 2.39, "V": 1.49, "Cl": -0.65}, "mean_basin_volumes_Å3": {"U": 18.9, "V": 11.0, "Cl": 29.6}}, "ground_state": {"method": "r²SCAN+U+rVV10", "program": "our DFT code", "energy_above_hull_meV_per_atom": 49, "magnetic_order": "antiferromagnetic", "kind_of_order_is_decided_in_this_method": false}, "notes_on_the_results": {"notes": ["The remaining notes are on the crystal's structure and ground state.", "The magnetic order is undecided, since the lowest states are too close to rank with confidence.", "The gap depends on the order: in r²SCAN+U+rVV10 and on the same k-points, another state, with a net moment of 5.0 μB per formula unit, has a gap that is 0.09 eV narrower."]}, "run_times": {"this_property": ["Our DFT code, r²SCAN+U+rVV10 single point with Bader charges (16 atoms, 96 k-points, spin-polarised): 6.7 min on 16 vCPUs (Intel Xeon)."]}}